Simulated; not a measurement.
{"formula": "ZrAgB", "space_group": "Cmcm", "property": "relaxed structure and formation energy", "method": {"name": "r²SCAN", "program": "dft", "known_error": "On alloys and other crystals with few anions or none in our tests, it missed measured formation enthalpies by 0.05 eV per atom and volumes by 1.5% on average. Its competing phases and elements may have used any of our builds. Put on one zero, their energies agreed within 0.13 meV per atom in nine of ten, but about one magnetic run in fifty ended in another state."}, "notes": ["A learned potential took the relaxation's first steps, and DFT finished it. No distortion of lower symmetry was looked for, except any that an order of spins or orbitals brings, so the crystal may be unstable against one.", "The hull is built from a list of measured and predicted phases of these elements, in the same method. Most of those were relaxed by a learned potential and then loosely by DFT, which in a few left the potential's cell as it was.", "In our tests the cohesive energies of 22 transition metals missed by 0.4 eV per atom on average, and a compound carries its elements' errors in proportion.", "The states at the Fermi level are averaged over about 0.1 eV.", "The formation energy is relative to ω-Zr (lower in r²SCAN than its usual form), fcc Ag and α-rhombohedral B.", "Our list of phases has no other structure of this formula, so none was compared."], "values": {"formation_energy_eV_per_atom": -0.547, "energy_above_hull_meV_per_atom": 26, "cohesive_energy_eV_per_atom": 5.46, "band_gap_eV": 0.0, "states_at_fermi_level_per_eV_per_atom": 0.3, "unenhanced_sommerfeld_coefficient_mJ_per_K2_per_mol_of_atoms": 0.7, "density_g_per_cm3": 8.04, "volume_Å3_per_atom": 14.45, "magnetic_order": "none", "dimensions_of_bonding": 3, "is_polar": false, "nearest_neighbours_Å": {"B–B": 1.8, "Zr–B": 2.5, "Ag–B": 2.66}, "neighbours": {"Zr": "6 B (2 at 2.50 and 4 at 2.57 Å), 5 Ag (4 at 2.97 and 1 at 3.15 Å) and 6 Zr (2 at 3.10, 2 at 3.21 and 2 at 3.58 Å)", "Ag": "1 B at 2.66 Å, 6 Ag (4 at 2.79 and 2 at 3.21 Å) and 5 Zr (4 at 2.97 and 1 at 3.15 Å)", "B": "2 B at 1.80 Å (126° apart), 6 Zr (2 at 2.50 and 4 at 2.57 Å) and 1 Ag at 2.66 Å"}, "lowest_mixture_of_other_formulas": [{"formula": "ZrB2", "space_group": "P6/mmm", "share_of_atoms": 0.5, "formation_energy_eV_per_atom": -1.063, "structure_is_from": "the Materials Project"}, {"formula": "ZrAg", "space_group": "P4/nmm", "share_of_atoms": 0.333, "formation_energy_eV_per_atom": -0.123, "structure_is_from": "the Materials Project"}, {"formula": "Ag", "share_of_atoms": 0.167}], "energy_above_that_mixture_meV_per_atom": 26}, "structure": {"cell": {"a": 3.581, "b": 15.096, "c": 3.207}, "sites": [["Zr", "4c", 0, 0.0881, 0.25], ["Ag", "4c", 0, 0.2969, 0.25], ["B", "4c", 0, 0.4727, 0.25]], "relaxed_in": "r²SCAN", "before_relaxation": {"source": "a calculated one from the Alexandria database", "space_group": "Cmcm", "cell": {"a": 3.588, "b": 15.293, "c": 3.221}, "sites": [["Zr", "4c", 0, 0.0872, 0.25], ["Ag", "4c", 0, 0.2979, 0.25], ["B", "4c", 0, 0.4732, 0.25]]}}, "notes_on_the_results": {"notes": ["No lower state came from starting with parallel spins.", "Its electrons could fill whole bands, but these overlap the next by at least 0.99 eV."]}, "run_times": {"relaxation_and_ground_state": ["The learned potential PET-MAD, first guess at the structure, which DFT may not use (6 atoms): 15 s on 4 vCPUs (AMD EPYC).", "r²SCAN single point, 5 runs (6 atoms): from 8 s (384 k-points, light settings) to 14 s (1,024 k-points) on 4 vCPUs (AMD EPYC), summing to 54 s.", "r²SCAN relaxation (6 atoms, 432 k-points, 5 steps): 17 s on 4 vCPUs (AMD EPYC).", "r²SCAN single point with band energies (6 atoms, 512 k-points, bands at 369 k-points): 8 s on 16 vCPUs (AMD EPYC).", "Together these used 7.9 vCPU-minutes."]}}